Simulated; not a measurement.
{"formula": "NaLi2Np3Se6", "space_group": "C2/m", "property": "refractive index and optical absorption", "method": {"name": "r²SCAN by independent particles, moved to HSE06's gap, without excitons, local fields, phonons or spin–orbit coupling", "program": "dft", "known_error": "We have no test on magnets, and in our tests on 54 other crystals with direct gaps over 1.2 eV, it missed the refractive index measured below the gap by 3% on average."}, "notes": ["In a magnet one shift for all transitions is crude, and those within an ion's own shell, which colour many such crystals, are missing. With Np, spin–orbit coupling could lower the edge by anything from almost nothing to about 1.2 eV, and no value from this spectrum is corrected for that. If p, d or f levels of Np form a band edge, spin–orbit coupling mixes them, which can brighten a weak or forbidden transition, though not one that parity forbids, and can shrink the spread between polarisations. r²SCAN misplaces the f levels of Np, so the transitions from or to them are unreliable.", "Spin–orbit coupling, which is left out, splits a partly filled f shell, and may change the gap and this spectrum markedly.", "The onsets share the error of HSE06's gap. We have no test on such magnets, and in our tests on four magnetic dioxides of actinides HSE06 missed the measured gap by 0.3 eV on average.", "Coordinates of k are in the reciprocal axes of the conventional cell.", "The remaining notes are on the crystal's structure and ground state.", "A partly filled 5f shell has several states in r²SCAN, and a calculation can end in one that is up to 0.1 eV per atom above the lowest, with another gap and another ranking of the magnetic orders.", "The ground state's moments on neptunium are the spins alone, without the orbital moments that spin–orbit coupling brings. The real moments on neptunium, and their order, may be quite different, or they may vanish.", "r²SCAN puts the filled 5f levels of neptunium too high and the empty ones too low, so the real gap may be much wider than r²SCAN's.", "With spin–orbit coupling a gap in r²SCAN is usually too narrow, so it needn't be nearer the real one than the gap without.", "r²SCAN can choose the wrong magnetic order, or give one to a crystal that really has none."], "caution": "The crystal's structure or ground state is in some doubt; see the notes after the results.", "values": {"refractive_index_at_long_wavelengths": 2.62, "electronic_permittivity": 6.85, "refractive_index_at_589_nm": 3.06, "refractive_index_at_589_nm_by_polarisation": {"at 34° from c": 2.57, "along b": 3.16, "at 45° from a": 3.42}, "birefringence_at_long_wavelengths": 0.359, "birefringence_at_589_nm": 0.849, "abbe_number": null, "onset_of_direct_absorption_at_1_per_μm_eV": 1.48, "onset_above_band_gap_eV": 0.16, "onset_of_direct_absorption_at_10_per_μm_eV": 2.14, "direct_absorption_at_589_nm_per_μm": 8.7, "efficiency_of_an_ideal_solar_cell_0.5_μm_thick_by_direct_absorption_percent": 27.4}, "structure": {"cell": {"a": 17.995, "b": 4.236, "c": 8.212, "beta": 101.28}, "sites": [["Na", "2a", 0, 0, 0], ["Li", "4i", 0.3328, 0, 0.6652], ["Np", "2c", 0, 0, 0.5], ["Np", "4i", 0.3333, 0, 0.1682], ["Se", "4i", 0.1676, 0, 0.5823], ["Se", "4i", 0.1682, 0, 0.0831], ["Se", "4i", 0.4991, 0, 0.7451]], "relaxed_in": "r²SCAN", "starting_structure": "a calculated one from the Alexandria database"}, "ground_state": {"method": "r²SCAN", "program": "dft", "energy_above_hull_meV_per_atom": 15, "magnetic_order": "ferrimagnetic", "kind_of_order_is_decided_in_this_method": false}, "notes_on_the_results": {"notes": ["Every transition is moved up by 0.69 eV, which makes the least direct gap 1.47 eV, as in HSE06. The band gap in HSE06 is 1.32 eV, and without phonons nothing is absorbed between the two.", "The transition across r²SCAN's least direct gap, at the zone-boundary point k = (1, 0, 0), is weak: its Kane energy 2|p|²/m is 0.68 eV, as a mean over polarisations. The first transition at that point whose mean Kane energy is 1 eV or more lies 2.44 eV higher.", "Some polarisation reaches 1 per μm at 1.47 eV, and at 1.84 eV all of them do, a spread of 0.37 eV. The first polarisation lies along b and the last at 23° from a, 90° apart.", "Up to 8 eV, the mean ε₂, smoothed by 0.1 eV, has peaks of 4.2 at 2.5 eV, 6.8 at 5.2 eV and 9.9 at 7.6 eV.", "Light of 589 nm lies above the direct gap, so the index there is the real part of a complex one, which we haven't tested and which can change fast with the wavelength. The mean index doesn't rise from 656 nm to 486, where it is 2.97 and 2.70, so it has no Abbe number.", "Sunlight (AM1.5G) offers 35.5 mA/cm² above the band gap of 1.32 eV, of which a film 500 nm thick on a mirror, with no reflection at its front, absorbs 29.2 by direct transitions. With only the radiative loss of a perfect absorber with that gap, a film's efficiency would be 27.4%.", "The remaining notes are on the crystal's structure and ground state.", "The magnetic order is undecided, since the lowest states are too close to rank with confidence.", "Relaxing the crystal in its magnetic order failed or led to another order, so its structure is not its own minimum."]}, "run_times": {"this_property": ["HSE06 single point with band energies, 2 runs (12 atoms, 25 k-points, bands at 8 k-points, spin-polarised): 14 to 24 min each on 16 vCPUs (Intel Xeon).", "PBEsol+U single point, with its SCF unconverged (12 atoms, 10 k-points, spin-polarised): 3.1 min on 4 vCPUs (Intel Xeon).", "PBEsol+U single point, 2 runs (12 atoms, 10 k-points, spin-polarised): 28 s to 4.0 min each on 4 vCPUs (Intel Xeon).", "PBEsol+U search for the lowest filling of the orbitals (12 atoms, 10 k-points, spin-polarised, light settings): 4.7 min on 4 vCPUs (Intel Xeon).", "r²SCAN single point with independent-particle optics, 2 runs (12 atoms, 150 k-points, spin-polarised): 10 min (1 k-point for the optics, 55 empty bands) and 27 min (92 empty bands, k·p interpolation between the k-points) on 16 vCPUs (Intel Xeon).", "Together these used 21 vCPU-hours."]}}